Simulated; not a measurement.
{"formula": "CeRh3", "space_group": "Pm-3m", "property": "vacancy", "of": {"defect": "Ce vacancy", "ends_as": "Rh on Ce's site, 4.9 Å from a vacancy of Rh", "charge": 0}, "method": {"name": "r²SCAN supercell, relaxed in a fixed cell", "program": "dft", "known_error": "In 25 pure metals the vacancy's energy was 0.3 eV from the measured one on average and up to 1.1 eV off; no alloy or metallic compound was checked, and of magnetic compounds only two oxides, whose O vacancies were 0.3 and 0.9 eV too high."}, "notes": ["It is in a supercell of 48 atoms that repeats every 9.9 Å.", "Without a U, a semilocal functional misjudges the 4f shell of Ce. So a vacancy that changes the number of 4f electrons may be 1 eV or more off, and in an oxide one that adds to them is probably too cheap.", "In the compound the chemical potential of Ce is at most its element's, and wherever it is lower, the vacancy costs less by as much.", "The remaining notes are on the crystal's structure and ground state.", "r²SCAN leaves the 4f electron of trivalent Ce at the Fermi level, which can make an insulator a metal. A partly filled 4f shell has several states in r²SCAN, and a calculation can end in one that is up to 0.1 eV per atom above the lowest."], "caution": "Some of these results are doubtful; see the notes after them.", "structure": {"cell": {"a": 4.032}, "sites": [["Ce", "1a", 0, 0, 0], ["Rh", "3c", 0, 0.5, 0.5]], "relaxed_in": "r²SCAN", "starting_structure": "a measured one from the Crystallography Open Database"}, "values": {"formation_energy_with_its_atom_put_in_its_element_eV": 4.6, "the_same_with_no_atom_moved_eV": 5.75, "element_as": "fcc Ce (space group Fm-3m)", "change_of_net_moment_muB": 0.0}, "ground_state": {"method": "r²SCAN", "program": "dft", "energy_above_hull_meV_per_atom": 0, "magnetic_order": "none"}, "notes_on_the_results": {"notes": ["Those differ slightly, which adds to the error of any difference between the runs, and can by itself fail a check.", "Relaxing moves the nearest atoms: 12 Rh by 0.11 Å inwards on average. One Rh atom moves into the empty site and leaves its own, so the defect is an antisite, 4.9 Å from a vacancy of Rh. The distances that shorten by 0.4 Å or more, to under 3.6 Å, are 2 Rh–Rh from 7.54 to 2.74 Å, 2 Rh–Rh from 4.94 to 2.74 Å, 2 Rh–Rh from 6.37 to 2.75 Å, 1 Rh–Rh from 6.98 to 2.75 Å, 2 Rh–Rh from 5.70 to 2.76 Å and 1 Rh–Rh from 4.03 to 2.76 Å.", "A learned potential (PET-OMat) gave DFT its first guess, and found no other low minimum by pushing the atoms around this vacancy. The potential also relaxed nearby atoms of other elements into the empty site. Only its lowest result was a further starting structure for DFT, with one Rh moved in from 4.9 Å away, though the nearest Rh lies at 2.9 Å. That led to the lowest form. A form with the site still empty could persist behind a barrier, which wasn't calculated. Such a search can miss a still lower form. Also relaxed: the same site from its first guess, 0.65 eV higher (its largest move is Rh's 0.14 Å).", "The remaining notes are on the crystal's structure and ground state.", "Learned potentials relaxed some other structures of this formula and put them higher, and DFT didn't calculate them, so one may still be lower."]}, "run_times": {"this_property": ["The learned potential PET-OMat, relaxations of a supercell with a vacancy (47 atoms, 1 defect position): 23 s on 16 vCPUs (Intel Xeon).", "r²SCAN relaxation in a fixed cell (47 atoms, 3×3×3 k-mesh, 4 steps): 29 s on 16 vCPUs (AMD EPYC).", "r²SCAN single point, 4 runs (47 atoms): from 21 s (3×3×3 k-mesh) to 99 s (192 k-points) on 16 vCPUs (AMD EPYC), summing to 3.4 min.", "r²SCAN single point, 2 runs (4 atoms): 9 s (324 k-points) and 31 s (2,304 k-points) on 4 vCPUs (AMD EPYC).", "r²SCAN relaxation in a fixed cell, 2 runs (3×3×3 k-mesh): 14 min (48 atoms, 4 steps) and 15 min (47 atoms, 5 steps) on 16 vCPUs (Intel Xeon).", "r²SCAN single point, 3 runs (47 atoms): from 18 min (3×3×3 k-mesh, spin-polarised) to 2.5 h (192 k-points) on 16 vCPUs (Intel Xeon), summing to 3.5 h.", "Together these used 64 vCPU-hours.", "Its runs, timed or not, include those on the perfect crystal, but not any shared ones behind its element's energy.", "Besides those, the learned potential PET-OMat, relaxations with an atom of another element moved into the empty site: 4 min on 16 vCPUs (AMD EPYC), for 64 vacancies at once."]}}